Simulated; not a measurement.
{"formula": "BaCu2Te2", "space_group": "Pnma", "property": "infrared spectrum", "method": {"name": "r²SCAN+rVV10, from the harmonic vibrations at Γ and the Born charges, with the response to a field in r²SCAN", "program": "dft", "known_error": "In our tests of r²SCAN on 200 measured infrared and Raman lines of 41 crystals, half of the frequencies were within 1.6% and nine in ten within 7%, soft ones worst, but no intensity was compared with a measurement."}, "notes": ["By symmetry, the optical modes are 10Ag + 5B1g + 10B2g + 5B3g, seen in Raman spectra alone; 9B1u + 4B2u + 9B3u, seen in infrared spectra alone; and 5Au, seen in neither.", "Only a few kinds of bond are examined in naming a mode's motion, so it may also stretch others.", "The lines are at their harmonic, transverse frequencies. Stability away from Γ wasn't calculated. Intensities are areas, averaged over directions and for a mole of the formula as it's written. A relative one has the largest as 100, and is null where symmetry forbids the line. Brackets give the direction of the field that is absorbed. Only the main shares of the kinetic energy are given.", "The values leave out spin–orbit coupling.", "The remaining notes are on the crystal's structure and ground state.", "r²SCAN+rVV10 puts Cu's and Ag's filled d levels too high, so such a compound's gap is typically 0.6 to 1.1 eV too narrow, and can close.", "With spin–orbit coupling a gap in r²SCAN+rVV10 is usually too narrow, so it needn't be nearer the real one than the gap without."], "caution": "Some of these results are doubtful; see the notes after them.", "structure": {"cell": {"a": 10.025, "b": 4.42, "c": 11.434}, "sites": [["Ba", "4c", 0.242, 0.25, 0.1772], ["Cu", "4c", 0.0542, 0.25, 0.887], ["Cu", "4c", 0.0749, 0.25, 0.4558], ["Te", "4c", 0.3401, 0.25, 0.4613], ["Te", "4c", 0.4765, 0.25, 0.8307]], "relaxed_in": "r²SCAN+rVV10", "starting_structure": "a calculated one from the Materials Project"}, "values": {"infrared_active_lines": 22, "strongest_line_cm-1": 133, "its_intensity_km_per_mol": 90.2, "total_intensity_km_per_mol": 520, "highest_polar_longitudinal_frequency_cm-1": 173, "lines": [{"frequency_cm-1": 24, "symmetry": "B1g", "relative_intensity": null, "raman_active": true, "kinetic_energy": "Te 46%, Cu 41%"}, {"frequency_cm-1": 36, "symmetry": "B3g", "relative_intensity": null, "raman_active": true, "kinetic_energy": "Cu 52%, Te 46%"}, {"frequency_cm-1": 43, "symmetry": "Ag", "relative_intensity": null, "raman_active": true, "kinetic_energy": "Ba 55%, Te 39%"}, {"frequency_cm-1": 45, "symmetry": "Au", "relative_intensity": null, "raman_active": false, "kinetic_energy": "Te 45%, Cu 31%, Ba 24%"}, {"frequency_cm-1": 49, "symmetry": "B3g", "relative_intensity": null, "raman_active": true, "kinetic_energy": "Te 49%, Cu 32%, Ba 19%"}, {"frequency_cm-1": 49, "symmetry": "B1u (∥ c)", "relative_intensity": 0, "raman_active": false, "kinetic_energy": "Te 50%, Cu 50%"}, {"frequency_cm-1": 49, "symmetry": "B1g", "relative_intensity": null, "raman_active": true, "kinetic_energy": "Te 55%, Cu 36%"}, {"frequency_cm-1": 50, "symmetry": "Ag", "relative_intensity": null, "raman_active": true, "kinetic_energy": "Te 42%, Cu 30%, Ba 28%"}, {"frequency_cm-1": 55, "symmetry": "B3u (∥ a)", "relative_intensity": 10, "raman_active": false, "kinetic_energy": "Cu 49%, Te 47%"}, {"frequency_cm-1": 56, "symmetry": "Au", "relative_intensity": null, "raman_active": false, "kinetic_energy": "Cu 50%, Te 48%"}, {"frequency_cm-1": 59, "symmetry": "Ag", "relative_intensity": null, "raman_active": true, "kinetic_energy": "Cu 56%, Te 25%, Ba 19%"}, {"frequency_cm-1": 60, "symmetry": "B2u (∥ b)", "relative_intensity": 0, "raman_active": false, "kinetic_energy": "Cu 54%, Te 45%"}, {"frequency_cm-1": 60, "symmetry": "B3u (∥ a)", "relative_intensity": 3, "raman_active": false, "kinetic_energy": "Cu 44%, Ba 34%, Te 22%"}, {"frequency_cm-1": 65, "symmetry": "B2g", "relative_intensity": null, "raman_active": true, "kinetic_energy": "Cu 61%, Te 34%"}, {"frequency_cm-1": 66, "symmetry": "B1u (∥ c)", "relative_intensity": 0, "raman_active": false, "kinetic_energy": "Ba 69%, Cu 22%"}, {"frequency_cm-1": 69, "symmetry": "B2g", "relative_intensity": null, "raman_active": true, "kinetic_energy": "Te 43%, Cu 34%, Ba 22%"}, {"frequency_cm-1": 79, "symmetry": "Ag", "relative_intensity": null, "raman_active": true, "kinetic_energy": "Cu 65%, Ba 25%"}, {"frequency_cm-1": 80, "symmetry": "B2g", "relative_intensity": null, "raman_active": true, "kinetic_energy": "Cu 56%, Ba 22%, Te 22%"}, {"frequency_cm-1": 81, "symmetry": "B1g", "relative_intensity": null, "raman_active": true, "kinetic_energy": "Ba 73%, Cu 22%"}, {"frequency_cm-1": 83, "symmetry": "B1u (∥ c)", "relative_intensity": 2, "raman_active": false, "kinetic_energy": "Cu 58%, Ba 23%, Te 19%"}, {"frequency_cm-1": 83, "symmetry": "B3g", "relative_intensity": null, "raman_active": true, "kinetic_energy": "Ba 77%"}, {"frequency_cm-1": 86, "symmetry": "Au", "relative_intensity": null, "raman_active": false, "kinetic_energy": "Ba 73%, Cu 16%"}, {"frequency_cm-1": 88, "symmetry": "B3u (∥ a)", "relative_intensity": 66, "raman_active": false, "kinetic_energy": "Ba 42%, Cu 35%, Te 23%"}, {"frequency_cm-1": 88, "symmetry": "B1u (∥ c)", "relative_intensity": 21, "raman_active": false, "kinetic_energy": "Te 53%, Cu 29%, Ba 18%"}, {"frequency_cm-1": 89, "symmetry": "B2u (∥ b)", "relative_intensity": 41, "raman_active": false, "kinetic_energy": "Ba 69%, Cu 21%"}, {"frequency_cm-1": 90, "symmetry": "Ag", "relative_intensity": null, "raman_active": true, "kinetic_energy": "Cu 35%, Ba 34%, Te 31%"}, {"frequency_cm-1": 92, "symmetry": "B2g", "relative_intensity": null, "raman_active": true, "kinetic_energy": "Cu 50%, Te 34%, Ba 15%"}, {"frequency_cm-1": 97, "symmetry": "B1u (∥ c)", "relative_intensity": 27, "raman_active": false, "kinetic_energy": "Te 38%, Cu 32%, Ba 30%"}, {"frequency_cm-1": 97, "symmetry": "B3u (∥ a)", "relative_intensity": 24, "raman_active": false, "kinetic_energy": "Cu 42%, Ba 34%, Te 25%"}, {"frequency_cm-1": 98, "symmetry": "B2g", "relative_intensity": null, "raman_active": true, "kinetic_energy": "Ba 46%, Cu 34%, Te 19%"}, {"frequency_cm-1": 105, "symmetry": "B2g", "relative_intensity": null, "raman_active": true, "kinetic_energy": "Ba 77%"}, {"frequency_cm-1": 111, "symmetry": "B3u (∥ a)", "relative_intensity": 11, "raman_active": false, "kinetic_energy": "Ba 52%, Cu 37%"}, {"frequency_cm-1": 112, "symmetry": "Ag", "relative_intensity": null, "raman_active": true, "kinetic_energy": "Cu 75%, Te 22%", "motion": "stretches Cu–Te"}, {"frequency_cm-1": 115, "symmetry": "B3u (∥ a)", "relative_intensity": 16, "raman_active": false, "kinetic_energy": "Te 77%, Cu 22%"}, {"frequency_cm-1": 119, "symmetry": "Au", "relative_intensity": null, "raman_active": false, "kinetic_energy": "Te 53%, Cu 47%", "motion": "stretches Cu–Te"}, {"frequency_cm-1": 121, "symmetry": "B2u (∥ b)", "relative_intensity": 84, "raman_active": false, "kinetic_energy": "Te 53%, Cu 44%", "motion": "stretches Cu–Te"}, {"frequency_cm-1": 124, "symmetry": "B2g", "relative_intensity": null, "raman_active": true, "kinetic_energy": "Cu 49%, Te 47%", "motion": "stretches Cu–Te"}, {"frequency_cm-1": 125, "symmetry": "B1u (∥ c)", "relative_intensity": 15, "raman_active": false, "kinetic_energy": "Cu 63%, Te 36%", "motion": "stretches Cu–Te"}, {"frequency_cm-1": 127, "symmetry": "B3u (∥ a)", "relative_intensity": 3, "raman_active": false, "kinetic_energy": "Te 61%, Cu 33%", "motion": "stretches Cu–Te"}, {"frequency_cm-1": 128, "symmetry": "B2g", "relative_intensity": null, "raman_active": true, "kinetic_energy": "Te 72%, Cu 28%"}, {"frequency_cm-1": 133, "symmetry": "B1u (∥ c)", "relative_intensity": 100, "raman_active": false, "kinetic_energy": "Te 50%, Ba 27%, Cu 23%"}, {"frequency_cm-1": 133, "symmetry": "B3g", "relative_intensity": null, "raman_active": true, "kinetic_energy": "Te 53%, Cu 47%", "motion": "stretches Cu–Te"}, {"frequency_cm-1": 135, "symmetry": "Ag", "relative_intensity": null, "raman_active": true, "kinetic_energy": "Cu 44%, Te 38%, Ba 17%"}, {"frequency_cm-1": 135, "symmetry": "B1g", "relative_intensity": null, "raman_active": true, "kinetic_energy": "Te 51%, Cu 46%", "motion": "stretches Cu–Te"}, {"frequency_cm-1": 141, "symmetry": "Ag", "relative_intensity": null, "raman_active": true, "kinetic_energy": "Te 48%, Cu 35%, Ba 17%"}, {"frequency_cm-1": 147, "symmetry": "B3u (∥ a)", "relative_intensity": 27, "raman_active": false, "kinetic_energy": "Cu 66%, Te 34%", "motion": "stretches Cu–Te"}, {"frequency_cm-1": 149, "symmetry": "B1u (∥ c)", "relative_intensity": 36, "raman_active": false, "kinetic_energy": "Cu 50%, Te 45%", "motion": "stretches Cu–Te"}, {"frequency_cm-1": 151, "symmetry": "Ag", "relative_intensity": null, "raman_active": true, "kinetic_energy": "Te 89%", "motion": "stretches Cu–Te"}, {"frequency_cm-1": 162, "symmetry": "B2g", "relative_intensity": null, "raman_active": true, "kinetic_energy": "Te 58%, Cu 36%", "motion": "stretches Cu–Te"}, {"frequency_cm-1": 162, "symmetry": "B3u (∥ a)", "relative_intensity": 2, "raman_active": false, "kinetic_energy": "Te 51%, Cu 48%", "motion": "stretches Cu–Te"}, {"frequency_cm-1": 163, "symmetry": "B1u (∥ c)", "relative_intensity": 41, "raman_active": false, "kinetic_energy": "Te 50%, Cu 49%", "motion": "stretches Cu–Te"}, {"frequency_cm-1": 167, "symmetry": "Au", "relative_intensity": null, "raman_active": false, "kinetic_energy": "Cu 56%, Te 43%", "motion": "stretches Cu–Te"}, {"frequency_cm-1": 167, "symmetry": "B2u (∥ b)", "relative_intensity": 46, "raman_active": false, "kinetic_energy": "Cu 57%, Te 43%", "motion": "stretches Cu–Te"}, {"frequency_cm-1": 167, "symmetry": "Ag", "relative_intensity": null, "raman_active": true, "kinetic_energy": "Te 55%, Cu 44%", "motion": "stretches Cu–Te"}, {"frequency_cm-1": 172, "symmetry": "B2g", "relative_intensity": null, "raman_active": true, "kinetic_energy": "Te 57%, Cu 41%", "motion": "stretches Cu–Te"}, {"frequency_cm-1": 172, "symmetry": "B3g", "relative_intensity": null, "raman_active": true, "kinetic_energy": "Cu 55%, Te 44%", "motion": "stretches Cu–Te"}, {"frequency_cm-1": 172, "symmetry": "B1g", "relative_intensity": null, "raman_active": true, "kinetic_energy": "Cu 55%, Te 43%", "motion": "stretches Cu–Te"}]}, "ground_state": {"method": "r²SCAN+rVV10", "program": "dft", "energy_above_hull_meV_per_atom": 16, "magnetic_order": "none"}, "notes_on_the_results": {"notes": ["The second strongest line, at 121 cm⁻¹, is 84% as strong as the strongest, so a small error could make them change places.", "The Born charges, as means over directions and each element's atoms, are 2.98 for Ba, 0.85 for Cu and −2.34 for Te. A line's dipole needn't follow from the mean Born charges, since their principal values run from 0.56 to 1.18 for Cu and from −2.81 to −1.88 for Te.", "The remaining notes are on the crystal's structure and ground state.", "Learned potentials relaxed some other structures of this formula and put them higher, and DFT didn't calculate them, so one may still be lower.", "The ground state's band edges weren't searched for again with spin–orbit coupling, so its gap with that may be too wide."]}, "run_times": {"this_property": ["r²SCAN+rVV10 finite-difference Γ-point phonons with their ground state (20 atoms, 84 k-points): 7.8 min on 16 vCPUs (Intel Xeon).", "r²SCAN DFPT permittivity and Born charges with their ground state (20 atoms, 84 k-points, 360-point k-mesh for the density and further k-points of its own for the field's response): 7.4 min on 16 vCPUs (AMD EPYC).", "Together these used 4.0 vCPU-hours."]}}